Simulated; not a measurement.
{"formula": "TbTiGe", "space_group": "P4/nmm", "property": "orbital make-up of the electronic states", "method": {"name": "r²SCAN, with Löwdin's projections of the states", "program": "our DFT code", "known_error": "In our tests on 61 crystals, our DFT code and VASP agreed within 0.05 eV on a centre and 1 point on a share nine times in ten, but another choice of orbitals often changes a share by 10 to 60% of itself, and typically moves a centre by 0.1 eV, or by 0.3 for an early metal's d and 0.7 for a metal's p."}, "notes": ["Our DFT code projects the states on free atoms' orbitals, made orthogonal by Löwdin's method, and our own script averages over energy, so counts and shares are approximate.", "A shell's centre is the mean energy of the middle 80% of its filled states, over all its element's atoms, and its marks are the means around their 10% and 90% points. Its count includes its share of the bonds, so a formally empty shell has one too.", "Energies are from the Fermi level, and states are counted down to −17 eV. A shell may have gaps between its marks, so its centre is a mean and needn't be a level. Weight in a distant band can pull a mark far out, and the centre too.", "Densities of states are of both spins, and are converged to about 5%, except beside narrow peaks and in dips. Those at the Fermi level are averaged over about 0.1 eV, so beside a steep edge they take in its tail.", "The rest of the states lies in shells that aren't named, such as most elements' outer s, or in no orbital, as between the atoms. Most metals' empty p shells aren't projected on, so their neighbours' counts and shares take in part of that weight.", "The d shell of Tb is wide enough to take in part of the neighbours' states, so its weight in the filled states and at the Fermi level can be too high.", "The remaining notes are on the crystal's structure and ground state.", "Tb is calculated as trivalent, with its 4f electrons held in the core, so their moment and levels are left out. Its PAW file is pslibrary's, regenerated with an added f projector that was set by agreement with VASP.", "r²SCAN can give a metal moments that are too large, or that the real one lacks, and can choose the wrong order."], "values": {"filled_shells": {"Tb 5d": {"electrons_per_atom": 2.1, "centre_eV": -1.77, "lower_mark_eV": -6.2, "upper_mark_eV": -0.3}, "Ti 3d": {"electrons_per_atom": 2.8, "centre_eV": -1.29, "lower_mark_eV": -3.5, "upper_mark_eV": -0.4}, "Ge 4s": {"electrons_per_atom": 1.4, "centre_eV": -8.54, "lower_mark_eV": -9.1, "upper_mark_eV": -7.0}, "Ge 4p": {"electrons_per_atom": 3.3, "centre_eV": -2.34, "lower_mark_eV": -3.8, "upper_mark_eV": -1.0}}, "states_at_the_fermi_level_per_eV_per_atom": 0.38, "mean_states_per_eV_per_atom_in_ranges_from_the_fermi_level": {"−1.5 to 0 eV": 0.77, "−0.3 to 0 eV": 0.45, "0 to 0.3 eV": 0.43, "0 to 1.5 eV": 0.68}, "shares_at_the_fermi_level_percent": {"Tb 5d": 45, "Ti 3d": 40, "Ge 4p": 9, "the rest": 6}, "states_at_the_fermi_level_per_eV_per_atom_of_its_element": {"Tb 5d": 0.5, "Ti 3d": 0.45, "Ge 4s": 0.003, "Ge 4p": 0.1}}, "structure": {"origin_choice": 2, "cell": {"a": 4.044, "c": 7.764}, "sites": [["Tb", "2c", 0.25, 0.25, 0.3484], ["Ti", "2a", 0.75, 0.25, 0], ["Ge", "2c", 0.25, 0.25, 0.7601]], "relaxed_in": "r²SCAN", "starting_structure": "a measured one from the Crystallography Open Database"}, "ground_state": {"method": "r²SCAN", "program": "our DFT code", "energy_above_hull_meV_per_atom": 0, "magnetic_order_without_4f_moments": "ferromagnetic"}, "notes_on_the_results": {"notes": ["Within 1.5 eV of the Fermi level the density of states, per eV and atom and averaged over about 0.1 eV, is highest (1.74) at −0.60 eV. It stays above half of that from −0.83 to −0.33 eV. Within 1.5 eV of the Fermi level it is lowest (0.32) at −1.20 eV."]}, "run_times": {"this_property": ["Our DFT code, r²SCAN single point with density of states (6 atoms, 405 k-points, 2,304-point k-mesh for the density of states, spin-polarised): 22 s on 16 vCPUs (AMD EPYC)."]}}